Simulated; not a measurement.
{"formula": "Ba2Cd3In", "space_group": "Cm", "property": "electric field gradients and quadrupole couplings", "method": {"name": "r²SCAN", "program": "dft", "known_error": "In our tests on 74 crystals, 83 quadrupole couplings of various elements lay typically 10% from the measured ones, and within 25% four times in five, though small ones can be far off."}, "notes": ["The gradients are for atoms at rest. Vzz is the tensor's principal value of largest size. A coupling is the size of eQVzz/h, for the isotope's tabulated quadrupole moment Q (Stone, IAEA, INDC(NDS)-0833, 2021). A site's number counts its element's sites in the structure's order.", "Spin–orbit coupling is left out, which can move the gradients at and beside In. In our tests it moved some heavy elements' by next to nothing, and Bi's in Bi₂Se₃ by over half."], "structure": {"cell": {"a": 12.185, "b": 5.196, "c": 8.548, "beta": 134.18}, "sites": [["Ba", "2a", 0, 0, 0], ["Ba", "2a", 0.0921, 0, 0.5982], ["Cd", "2a", 0.3784, 0, 0.562], ["Cd", "2a", 0.7062, 0, 0.4046], ["Cd", "2a", 0.7101, 0, 0.0166], ["In", "2a", 0.3814, 0, 0.1987]], "relaxed_in": "r²SCAN", "starting_structure": "a calculated one from the Open Quantum Materials Database"}, "values": {"sites": {"Ba1": {"Vzz_1e21_V_per_m2": 3.89, "asymmetry": 0.42, "isotope": "137Ba", "quadrupole_coupling_size_MHz": 22.2, "highest_NQR_line_MHz": 11.4}, "Ba2": {"Vzz_1e21_V_per_m2": 4.37, "asymmetry": 0.02, "isotope": "137Ba", "quadrupole_coupling_size_MHz": 24.9, "highest_NQR_line_MHz": 12.5}, "Cd1": {"Vzz_1e21_V_per_m2": -1.23, "asymmetry": 0.55}, "Cd2": {"Vzz_1e21_V_per_m2": 10.1, "asymmetry": 0.21}, "Cd3": {"Vzz_1e21_V_per_m2": 11.9, "asymmetry": 0.38}, "In": {"Vzz_1e21_V_per_m2": 2.42, "asymmetry": 0.31, "Vzz_axis": "at 73° to its shortest bond (to Cd)", "isotope": "115In", "quadrupole_coupling_size_MHz": 45.2, "highest_NQR_line_MHz": 7.47}}}, "ground_state": {"method": "r²SCAN", "program": "dft", "energy_above_hull_meV_per_atom": 2, "magnetic_order": "none"}, "notes_on_the_results": {"notes": ["By Löwdin's projections, In's p orbital along the axis of Vzz holds 0.98 electrons, and the two across it 0.98 each on average. These counts move charge from anions to cations, so they compare only between sites with like neighbours, and to about 0.03 electron. In our tests an imbalance of under 0.2 electron followed the gradient poorly.", "At Ba1, Ba2, Cd1, Cd2 and Cd3, a coarser mesh of k-points may change the gradient by up to a quarter, or by 0.04 × 10²¹ V/m² where it is small."]}, "run_times": {"this_property": ["r²SCAN single point with electric field gradients, 2 runs (6 atoms): 40 s (1,080 k-points) and 54 s (2,048 k-points) on 16 vCPUs (Intel Xeon).", "r²SCAN single point (6 atoms, 500 k-points): 61 s on 4 vCPUs (Intel Xeon).", "Together these used 29 vCPU-minutes."]}}